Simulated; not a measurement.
{"series": "Core levels of the products of the adsorption of SiH2I2 on Si₀.₅Ge₀.₅(100)", "what_changes": "how the surface is ended", "about": "These values are gathered from the members' own records, and the series may have further members that aren't given here. A pair of members is compared in the methods that have both. The methods disagree on it if two put it in opposite orders, each by more than any stated margin, and it's otherwise too close to tell if one is within that margin. Signs are counted likewise. A percentage is null where the mean size is within the margin. Agreement between methods doesn't show that they're right.", "quantities": [{"quantity": "Si 2p3/2 binding energy from the clean face's vacuum level, in eV", "methods_and_checks": ["Plane-wave PAW DFT in VASP 6.6.1, as the difference of total energies with and without a core hole, corrected on a surface for the hole's periodic images. Each functional takes the same structure, which r²SCAN+rVV10 in our DFT code relaxed, mostly from a learned potential's proposal. Each element's binding energies are tied to one measured line, so the functionals' agreement on their size shows little, and it's their changes between members that test them. The runs have a frozen core, and on our test molecules r²SCAN's 2p shifts of Al, Si, P and S were on average 6 to 7% larger than all-electron PySCF's, by up to 0.6 eV, and some metals' were off by as large a share or more. A small shift whose initial- and final-state parts nearly cancel can be off by a larger one. A member with unlike atoms of an element gives the sort that its note names. Unless the quantity names an element, that atom can be of another element from one member to the next, as the one that binds comes first. Outside metals each face has its own zero, its vacuum level, so a change of binding energy between faces includes that of their potentials, and spectra wouldn't show it as it stands. Members can differ in their site and coverage, and their own records have the known errors."], "members": [{"member": "bare Si₀.₅Ge₀.₅(100), with buckled dimers (p(2×2))", "note": "2p3/2 of Si in H2ISi, bonded to 2 H and I, and to Ge of the surface; its own record has a doubt; its sort is unchecked against measurements. Its energy was slow to settle, probably as electrons drifted into a level that the hole pulls down, so every functional's value may include some or all of that transfer.", "r²SCAN": 105.87, "HSE06": 105.94, "PBEsol": 105.74}, {"member": "Si₀.₅Ge₀.₅(100)-(2×1), with one Cl on each dimer atom", "note": "2p3/2 of Si in H2ISi, bonded to 2 H and I, and to Cl of the surface; its sort is unchecked against measurements", "r²SCAN": 107.29, "HSE06": 107.34, "PBEsol": 107.17}, {"member": "Si₀.₅Ge₀.₅(100), with OH on each dimer's Si and H on its Ge, on alternate sides of the row", "note": "2p3/2 of Si in H2ISi, bonded to 2 H and I, and to Ge of the surface; its sort is unchecked against measurements", "r²SCAN": 105.22, "HSE06": 105.3, "PBEsol": 105.19}], "agreement": {"margin": 0.1, "all methods": {"on_each_member's_sign": {"agree": 3, "disagree": 0}, "on_each_pair's_order": {"agree": 3, "disagree": 0}}, "HSE06 against r²SCAN": {"on_each_member's_sign": {"agree": 3, "disagree": 0}, "on_each_pair's_order": {"agree": 3, "disagree": 0}, "mean_difference": 0.0667, "mean_absolute_difference_as_percent_of_the_mean_size": 0.1, "mean_absolute_difference_in_changes_between_members_as_percent_of_their_mean_size": 1.4}, "PBEsol against r²SCAN": {"on_each_member's_sign": {"agree": 3, "disagree": 0}, "on_each_pair's_order": {"agree": 3, "disagree": 0}, "mean_difference": -0.0933, "mean_absolute_difference_as_percent_of_the_mean_size": 0.1, "mean_absolute_difference_in_changes_between_members_as_percent_of_their_mean_size": 4.8}}}, {"quantity": "shift from free SiH2I2's Si bonded to 2 H and 2 I, in eV", "methods_and_checks": ["Plane-wave PAW DFT in VASP 6.6.1, as the difference of total energies with and without a core hole, corrected on a surface for the hole's periodic images. Each functional takes the same structure, which r²SCAN+rVV10 in our DFT code relaxed, mostly from a learned potential's proposal. Each element's binding energies are tied to one measured line, so the functionals' agreement on their size shows little, and it's their changes between members that test them. The runs have a frozen core, and on our test molecules r²SCAN's 2p shifts of Al, Si, P and S were on average 6 to 7% larger than all-electron PySCF's, by up to 0.6 eV, and some metals' were off by as large a share or more. A small shift whose initial- and final-state parts nearly cancel can be off by a larger one. A member with unlike atoms of an element gives the sort that its note names. Unless the quantity names an element, that atom can be of another element from one member to the next, as the one that binds comes first. Outside metals each face has its own zero, its vacuum level, so a change of binding energy between faces includes that of their potentials, and spectra wouldn't show it as it stands. Members can differ in their site and coverage, and their own records have the known errors."], "members": [{"member": "bare Si₀.₅Ge₀.₅(100), with buckled dimers (p(2×2))", "note": "2p3/2 of Si in H2ISi, bonded to 2 H and I, and to Ge of the surface; counted from free SiH2I2's Si bonded to 2 H and 2 I; its own record has a doubt; its sort is unchecked against measurements. Its energy was slow to settle, probably as electrons drifted into a level that the hole pulls down, so every functional's value may include some or all of that transfer.", "r²SCAN": -2.15, "HSE06": -2.14, "PBEsol": -2.22}, {"member": "Si₀.₅Ge₀.₅(100)-(2×1), with one Cl on each dimer atom", "note": "2p3/2 of Si in H2ISi, bonded to 2 H and I, and to Cl of the surface; counted from free SiH2I2's Si bonded to 2 H and 2 I; its sort is unchecked against measurements", "r²SCAN": -0.74, "HSE06": -0.73, "PBEsol": -0.8}, {"member": "Si₀.₅Ge₀.₅(100), with OH on each dimer's Si and H on its Ge, on alternate sides of the row", "note": "2p3/2 of Si in H2ISi, bonded to 2 H and I, and to Ge of the surface; counted from free SiH2I2's Si bonded to 2 H and 2 I; its sort is unchecked against measurements", "r²SCAN": -2.81, "HSE06": -2.77, "PBEsol": -2.78}], "agreement": {"margin": 0.1, "all methods": {"on_each_member's_sign": {"agree": 3, "disagree": 0}, "on_each_pair's_order": {"agree": 3, "disagree": 0}}, "HSE06 against r²SCAN": {"on_each_member's_sign": {"agree": 3, "disagree": 0}, "on_each_pair's_order": {"agree": 3, "disagree": 0}, "mean_difference": 0.02, "mean_absolute_difference_as_percent_of_the_mean_size": 1.1, "mean_absolute_difference_in_changes_between_members_as_percent_of_their_mean_size": 1.4}, "PBEsol against r²SCAN": {"on_each_member's_sign": {"agree": 3, "disagree": 0}, "on_each_pair's_order": {"agree": 3, "disagree": 0}, "mean_difference": -0.0333, "mean_absolute_difference_as_percent_of_the_mean_size": 2.8, "mean_absolute_difference_in_changes_between_members_as_percent_of_their_mean_size": 4.8}}}, {"quantity": "I 3d5/2 binding energy from the clean face's vacuum level, in eV", "methods_and_checks": ["Plane-wave PAW DFT in VASP 6.6.1, as the difference of total energies with and without a core hole, corrected on a surface for the hole's periodic images. Each functional takes the same structure, which r²SCAN+rVV10 in our DFT code relaxed, mostly from a learned potential's proposal. Each element's binding energies are tied to one measured line, so the functionals' agreement on their size shows little, and it's their changes between members that test them. The runs have a frozen core, and on our test molecules r²SCAN's 2p shifts of Al, Si, P and S were on average 6 to 7% larger than all-electron PySCF's, by up to 0.6 eV, and some metals' were off by as large a share or more. A small shift whose initial- and final-state parts nearly cancel can be off by a larger one. A member with unlike atoms of an element gives the sort that its note names. Unless the quantity names an element, that atom can be of another element from one member to the next, as the one that binds comes first. Outside metals each face has its own zero, its vacuum level, so a change of binding energy between faces includes that of their potentials, and spectra wouldn't show it as it stands. Members can differ in their site and coverage, and their own records have the known errors."], "members": [{"member": "bare Si₀.₅Ge₀.₅(100), with buckled dimers (p(2×2))", "note": "3d5/2 of I in H2ISi, bonded to Si, and to Si of the surface; its sort is unchecked against measurements", "r²SCAN": 625.7, "HSE06": 625.67, "PBEsol": 625.56}, {"member": "Si₀.₅Ge₀.₅(100)-(2×1), with one Cl on each dimer atom", "note": "3d5/2 of I, bonded to Ge of the surface; its sort is unchecked against measurements", "r²SCAN": 624.96, "HSE06": 624.99, "PBEsol": 624.91}, {"member": "Si₀.₅Ge₀.₅(100), with OH on each dimer's Si and H on its Ge, on alternate sides of the row", "note": "3d5/2 of I, bonded to Si of the surface; its sort is unchecked against measurements", "r²SCAN": 624.23, "HSE06": 624.26, "PBEsol": 624.19}], "agreement": {"margin": 0.1, "all methods": {"on_each_member's_sign": {"agree": 3, "disagree": 0}, "on_each_pair's_order": {"agree": 3, "disagree": 0}}, "HSE06 against r²SCAN": {"on_each_member's_sign": {"agree": 3, "disagree": 0}, "on_each_pair's_order": {"agree": 3, "disagree": 0}, "mean_difference": 0.01, "mean_absolute_difference_as_percent_of_the_mean_size": 0.0, "mean_absolute_difference_in_changes_between_members_as_percent_of_their_mean_size": 4.1}, "PBEsol against r²SCAN": {"on_each_member's_sign": {"agree": 3, "disagree": 0}, "on_each_pair's_order": {"agree": 3, "disagree": 0}, "mean_difference": -0.0767, "mean_absolute_difference_as_percent_of_the_mean_size": 0.0, "mean_absolute_difference_in_changes_between_members_as_percent_of_their_mean_size": 6.8}}}, {"quantity": "shift from free SiH2I2's I bonded to Si, in eV", "methods_and_checks": ["Plane-wave PAW DFT in VASP 6.6.1, as the difference of total energies with and without a core hole, corrected on a surface for the hole's periodic images. Each functional takes the same structure, which r²SCAN+rVV10 in our DFT code relaxed, mostly from a learned potential's proposal. Each element's binding energies are tied to one measured line, so the functionals' agreement on their size shows little, and it's their changes between members that test them. The runs have a frozen core, and on our test molecules r²SCAN's 2p shifts of Al, Si, P and S were on average 6 to 7% larger than all-electron PySCF's, by up to 0.6 eV, and some metals' were off by as large a share or more. A small shift whose initial- and final-state parts nearly cancel can be off by a larger one. A member with unlike atoms of an element gives the sort that its note names. Unless the quantity names an element, that atom can be of another element from one member to the next, as the one that binds comes first. Outside metals each face has its own zero, its vacuum level, so a change of binding energy between faces includes that of their potentials, and spectra wouldn't show it as it stands. Members can differ in their site and coverage, and their own records have the known errors."], "members": [{"member": "bare Si₀.₅Ge₀.₅(100), with buckled dimers (p(2×2))", "note": "3d5/2 of I in H2ISi, bonded to Si, and to Si of the surface; counted from free SiH2I2's I bonded to Si; its sort is unchecked against measurements", "r²SCAN": -0.93, "HSE06": -0.98, "PBEsol": -1.08}, {"member": "Si₀.₅Ge₀.₅(100)-(2×1), with one Cl on each dimer atom", "note": "3d5/2 of I, bonded to Ge of the surface; counted from free SiH2I2's I bonded to Si; its sort is unchecked against measurements", "r²SCAN": -1.68, "HSE06": -1.65, "PBEsol": -1.74}, {"member": "Si₀.₅Ge₀.₅(100), with OH on each dimer's Si and H on its Ge, on alternate sides of the row", "note": "3d5/2 of I, bonded to Si of the surface; counted from free SiH2I2's I bonded to Si; its sort is unchecked against measurements", "r²SCAN": -2.41, "HSE06": -2.39, "PBEsol": -2.46}], "agreement": {"margin": 0.1, "all methods": {"on_each_member's_sign": {"agree": 3, "disagree": 0}, "on_each_pair's_order": {"agree": 3, "disagree": 0}}, "HSE06 against r²SCAN": {"on_each_member's_sign": {"agree": 3, "disagree": 0}, "on_each_pair's_order": {"agree": 3, "disagree": 0}, "mean_difference": 0.0, "mean_absolute_difference_as_percent_of_the_mean_size": 2.0, "mean_absolute_difference_in_changes_between_members_as_percent_of_their_mean_size": 5.4}, "PBEsol against r²SCAN": {"on_each_member's_sign": {"agree": 3, "disagree": 0}, "on_each_pair's_order": {"agree": 3, "disagree": 0}, "mean_difference": -0.0867, "mean_absolute_difference_as_percent_of_the_mean_size": 5.2, "mean_absolute_difference_in_changes_between_members_as_percent_of_their_mean_size": 6.8}}}, {"quantity": "shift from the substrate's own line, of a surface atom that the species has changed, in eV", "methods_and_checks": ["Plane-wave PAW DFT in VASP 6.6.1, as the difference of total energies with and without a core hole, corrected on a surface for the hole's periodic images. Each functional takes the same structure, which r²SCAN+rVV10 in our DFT code relaxed, mostly from a learned potential's proposal. Each element's binding energies are tied to one measured line, so the functionals' agreement on their size shows little, and it's their changes between members that test them. The runs have a frozen core, and on our test molecules r²SCAN's 2p shifts of Al, Si, P and S were on average 6 to 7% larger than all-electron PySCF's, by up to 0.6 eV, and some metals' were off by as large a share or more. A small shift whose initial- and final-state parts nearly cancel can be off by a larger one. A member with unlike atoms of an element gives the sort that its note names. Unless the quantity names an element, that atom can be of another element from one member to the next, as the one that binds comes first. Outside metals each face has its own zero, its vacuum level, so a change of binding energy between faces includes that of their potentials, and spectra wouldn't show it as it stands. Members can differ in their site and coverage, and their own records have the known errors."], "members": [{"member": "bare Si₀.₅Ge₀.₅(100), with buckled dimers (p(2×2))", "note": "2p3/2 of surface Si bonded to 2 Si and Ge, and to I of the species; its sort is unchecked against measurements", "r²SCAN": 0.65, "HSE06": 0.7, "PBEsol": 0.6}, {"member": "Si₀.₅Ge₀.₅(100)-(2×1), with one Cl on each dimer atom", "note": "3d5/2 of surface Ge bonded to 2 Si and Ge, and to I of the species; its sort is unchecked against measurements", "r²SCAN": 0.36, "HSE06": 0.39, "PBEsol": 0.32}, {"member": "Si₀.₅Ge₀.₅(100), with OH on each dimer's Si and H on its Ge, on alternate sides of the row", "note": "3d5/2 of surface Ge bonded to H, Si and Ge, and to Si of the species; its sort is unchecked against measurements", "r²SCAN": 0.29, "HSE06": 0.29, "PBEsol": 0.25}], "agreement": {"margin": 0.1, "all methods": {"on_each_member's_sign": {"agree": 3, "disagree": 0}, "on_each_pair's_order": {"agree": 2, "disagree": 0, "too_close_to_tell": 1}}, "HSE06 against r²SCAN": {"on_each_member's_sign": {"agree": 3, "disagree": 0}, "on_each_pair's_order": {"agree": 2, "disagree": 0, "too_close_to_tell": 1}, "mean_difference": 0.0267, "mean_absolute_difference_as_percent_of_the_mean_size": 6.2, "mean_absolute_difference_in_changes_between_members_as_percent_of_their_mean_size": 13.9}, "PBEsol against r²SCAN": {"on_each_member's_sign": {"agree": 3, "disagree": 0}, "on_each_pair's_order": {"agree": 2, "disagree": 0, "too_close_to_tell": 1}, "mean_difference": -0.0433, "mean_absolute_difference_as_percent_of_the_mean_size": 10.0, "mean_absolute_difference_in_changes_between_members_as_percent_of_their_mean_size": 2.8}}}]}